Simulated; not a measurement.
{"formula": "KPaI6", "space_group": "C2/m", "property": "one free layer's structure and bands, and the energy to peel it off the crystal", "method": {"name": "r²SCAN+rVV10, with HSE06 for the gap that is marked so", "program": "dft", "known_error": "In our tests its exfoliation energies lay within the wide scatter of measurements for three crystals and 35% under the one measurement for a fourth, the gaps of 11 monolayers were on average a fifth narrower than tunnelling spectra give on a substrate (which itself narrows them), and the ionisation energies of three dichalcogenides were within 0.15 eV of the usual values on a substrate, so that with the narrow gaps their affinities came out 0.4 to 0.6 eV too large, while wide-gap BN's ionisation energy was 1.5 eV too small. Those tests were all without HSE06."}, "notes": ["Energies are for each Å² that the layer has in the crystal.", "Here k is in the reciprocal vectors of the layer's cell.", "The layer's other figures leave out spin–orbit coupling.", "The shortest contact between the crystal's layers is I–I.", "The layer was relaxed with about 14 Å of vacuum between its images, keeping its symmetry, and wasn't tested for distortions or unstable vibrations.", "The space group and the ground state are the bulk crystal's, as are the sizes of the errors in the later notes, though their warnings about the method hold for the layer too.", "The remaining notes are on the crystal's structure and ground state.", "Few compounds of Pa have been made, so a missing competing phase is likelier than usual.", "Where empty 5f levels set the gap, that in r²SCAN+rVV10 can be far narrower than a hybrid functional's, and we haven't tested it against measurement.", "With spin–orbit coupling a gap in r²SCAN+rVV10 is usually too narrow, so it needn't be nearer the real one than the gap without."], "caution": "Some of these results are doubtful; see the notes after them.", "values": {"exfoliation_energy_meV_per_Å2": null, "exfoliation_energy_without_relaxing_the_layer_meV_per_Å2": 11.0, "layer_band_gap_eV": null, "layer_spacing_in_the_crystal_Å": 6.19, "shortest_contact_between_layers_Å": 4.12}, "structure": {"free_layer": {"layer_group_in_its_standard_setting": "p112/m", "cell": {"a": 6.786, "b": 9.311, "gamma": 113.43}, "columns": ["element", "x", "y", "height_Å"], "atoms": [["K", 0.0, 0.0, 0.0], ["Pa", 0.5, 0.5, 0.0], ["I", 0.1778, 0.3491, -2.085], ["I", 0.8222, 0.6509, -2.085], ["I", 0.3911, 0.7752, 0.0], ["I", 0.6089, 0.2248, 0.0], ["I", 0.1778, 0.3491, 2.085], ["I", 0.8222, 0.6509, 2.085]], "relaxed_in": "r²SCAN+rVV10"}, "bulk_crystal": {"cell": {"a": 8.302, "b": 12.383, "c": 7.539, "beta": 105.97}, "sites": [["K", "2a", 0, 0, 0], ["Pa", "2d", 0, 0.5, 0.5], ["I", "4i", 0.2363, 0, 0.6894], ["I", "8j", 0.1793, 0.3296, 0.7505]], "relaxed_in": "r²SCAN+rVV10", "starting_structure": "a calculated one from the Alexandria database"}}, "ground_state": {"method": "r²SCAN+rVV10", "program": "dft", "energy_above_hull_meV_per_atom": 0, "magnetic_order": "none"}, "notes_on_the_results": {"notes": ["As the free layer relaxes it breaks or forms bonds (I–K goes from 5.02 to 3.82 Å), so it's no longer the crystal's layer. The state of the free layer is in doubt, since its cell was still changing at our limit on its steps. So the relaxed layer's figures are unreliable, and none is given as a value. Its structure is given as its runs left it.", "The layer changes its shape when it's freed, with atoms moving by up to 0.6 Å.", "Where the edges lie is less sure than the gap, since other valleys may come close.", "In HSE06, by the DFT code, at the same positions and without spin–orbit coupling, the layer's gap is 2.70 eV, direct or nearly so. The crystal's gap in HSE06 is 2.47 eV.", "In the DFT code's r²SCAN+rVV10, the layer's gap is 1.50 eV with spin–orbit coupling and 1.68 eV without."]}, "run_times": {"this_property": ["r²SCAN+rVV10 single point, 10 runs (8 atoms): from 9 s (45 k-points) to 28 s (9 k-points, cell with vacuum) on 4 vCPUs, summing to 2.8 min.", "r²SCAN+rVV10 relaxation in a fixed cell, 12 runs (8 atoms, 9 k-points, cell with vacuum): from 7 s to 15 s (both of those: 4 steps) on 16 vCPUs, summing to 1.9 min.", "r²SCAN+rVV10 single point with band energies, 6 runs (8 atoms, cell with vacuum): from 12 s (10 k-points, bands at 34 k-points) to 16 s (10 k-points, bands at 42 k-points) on 16 vCPUs, summing to 85 s.", "HSE06 single point with band energies (8 atoms, 6 k-points, bands at 2 k-points, cell with vacuum): 94 s on 32 vCPUs (Intel Xeon).", "HSE06 single point with band energies (8 atoms, 45 k-points, bands at 3 k-points): 2.7 min on 16 vCPUs (AMD EPYC).", "r²SCAN+rVV10+SOC single point with band energies, 2 runs (8 atoms, 8 k-points, cell with vacuum): 17 s (bands at 14 k-points) and 48 s (with a search for the band edges over many further k-points) on 16 vCPUs (AMD EPYC).", "Together these used 2.9 vCPU-hours."]}}